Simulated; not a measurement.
{"formula": "RuP3O9", "space_group": "P2_1/c", "property": "magnetic ground state among collinear orders", "method": {"name": "r²SCAN", "program": "dft", "known_error": "On insulators without a U in our tests, it told rightly whether a magnet has a net moment or is an antiferromagnet in 124 of 135, missed measured ordered moments by 0.4 μB on average, and gave an order to 9 of 22 that really have none. Its competing phases and elements may have used one too. Put on one zero, their energies agreed within 0.13 meV per atom in nine of ten, but about one magnetic run in fifty ended in another state."}, "notes": ["The moments are spins alone, and a site's is that within a sphere whose radius is about 0.4 of its atom's shortest bond. That holds only a third to three quarters of a 4d or 5d ion's spin.", "A real form can lie above another if it is made at high pressure or temperature. DFT can also misrank two forms, as r²SCAN puts rutile above anatase, and hcp Co above bcc."], "caution": "Some of these results are doubtful; see the notes after them.", "structure": {"cell": {"a": 6.328, "b": 15.426, "c": 8.396, "beta": 106.71}, "sites": [["Ru", "4e", 0.1197, 0.1359, 0.3783], ["P", "4e", 0.1513, 0.0445, 0.7218], ["P", "4e", 0.21, 0.1594, 0.0165], ["P", "4e", 0.4082, 0.614, 0.2031], ["O", "4e", 0.0594, 0.0044, 0.344], ["O", "4e", 0.0667, 0.1488, 0.1293], ["O", "4e", 0.1761, 0.0728, 0.9077], ["O", "4e", 0.1842, 0.2341, 0.9027], ["O", "4e", 0.1863, 0.123, 0.6268], ["O", "4e", 0.1978, 0.6634, 0.1392], ["O", "4e", 0.3609, 0.5172, 0.2506], ["O", "4e", 0.4445, 0.1118, 0.4064], ["O", "4e", 0.4649, 0.1531, 0.1198]], "relaxed_in": "r²SCAN", "starting_structure": "a calculated one from the Materials Project"}, "values": {"magnetic_order": "ferromagnetic", "kind_of_order_is_decided_in_this_method": false, "net_moment_μB_per_formula_unit": 1.0, "magnetisation_T": 0.059, "site_moments_μB": {"Ru": 0.64}, "list_of_orders": [{"order": "spins opposed in all of the Ru–Ru pairs at 5.08 Å, none at 5.48 Å and none at 6.27 Å", "energy_meV_per_magnetic_atom": -0.1}, {"order": "spins opposed in none of the Ru–Ru pairs at 5.08 Å, none at 5.48 Å and all at 6.27 Å", "energy_meV_per_magnetic_atom": -0.1}, {"order": "parallel spins", "energy_meV_per_magnetic_atom": 0}, {"order": "spins opposed in all of the Ru–Ru pairs at 5.08 Å, none at 5.48 Å and all at 6.27 Å", "energy_meV_per_magnetic_atom": 0.0}]}, "ground_state": {"method": "r²SCAN", "program": "dft", "energy_above_hull_meV_per_atom": 12}, "notes_on_the_results": {"notes": ["By their coarse meshes of k-points, the list's energies can be several meV off.", "The lowest orders that were compared lie within 1 meV per magnetic atom of each other, so in this method the crystal would order only below about 10 K, if at all, unless other pairs of spins couple more strongly.", "The crystal lies 12 meV per atom above another structure of this formula, one from the Materials Project in space group P-1.", "The magnetic order is undecided, since the lowest states are too close to rank with confidence. One of them has opposed spins and no net moment, and the values are for another.", "This is the lowest state found from 14 collinear starts. The list's distances and energies, per Ru, are from rougher runs with fewer k-points, on the structure relaxed from parallel spins. The differences below zero are too small for those runs to tell, and weren't followed up. The gap depends on the order: in r²SCAN and on the same k-points, another state, with opposed spins and no net moment, has a gap that is 0.07 eV wider. In the rougher runs, an opposed order at +0.8 meV per Ru has a gap in r²SCAN that is 0.17 eV wider than parallel spins'. The list leaves out further states, from +0.4 up.", "Without a U, the gap in r²SCAN of a compound with moments on an open d shell can be several times too narrow.", "The ground state leaves out spin–orbit coupling, which is strong on Ru, and can change or remove the moments, and with them the order and any gap."]}}